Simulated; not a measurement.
{"formula": "Tl3O4", "space_group": "Fd-3m", "property": "electric field gradients and quadrupole couplings", "method": {"name": "r²SCAN", "program": "dft", "known_error": "In our tests on 74 crystals, 83 quadrupole couplings of various elements lay typically 10% from the measured ones, and within 25% four times in five, though small ones can be far off."}, "notes": ["The gradients are for atoms at rest. Vzz is the tensor's principal value of largest size. A coupling is the size of eQVzz/h, for the isotope's tabulated quadrupole moment Q (Stone, IAEA, INDC(NDS)-0833, 2021). A site's number counts its element's sites in the structure's order.", "Spin–orbit coupling is left out, which can move the gradients at and beside Tl. In our tests it moved some heavy elements' by next to nothing, and Bi's in Bi₂Se₃ by over half."], "structure": {"origin_choice": 2, "cell": {"a": 9.663}, "sites": [["Tl", "8a", 0.125, 0.125, 0.125], ["Tl", "16d", 0.5, 0.5, 0.5], ["O", "32e", 0.2624, 0.2624, 0.2624]], "relaxed_in": "r²SCAN", "starting_structure": "a calculated one, made by putting other elements into a structure from the Materials Project or the Crystallography Open Database and relaxing it with the learned potential PET-OMat"}, "values": {"sites": {"Tl1": {"Vzz_1e21_V_per_m2": 0.0}, "Tl2": {"Vzz_1e21_V_per_m2": -8.73, "asymmetry": 0.0}, "O": {"Vzz_1e21_V_per_m2": 4.17, "asymmetry": 0.0, "Vzz_axis": "along ⟨111⟩ (towards a neighbouring Tl)", "isotope": "17O", "quadrupole_coupling_size_MHz": 2.58, "highest_NQR_line_MHz": 0.775}}}, "ground_state": {"method": "r²SCAN", "program": "dft", "energy_above_hull_meV_per_atom": 34, "magnetic_order": "none"}, "notes_on_the_results": {"notes": ["Among the atoms of O, Vzz lies along 4 different directions.", "By Löwdin's projections, O's p orbital along the axis of Vzz holds 1.55 electrons, and the two across it 1.66 each on average. These counts move charge from anions to cations, so they compare only between sites with like neighbours, and to about 0.03 electron. In our tests an imbalance of under 0.2 electron followed the gradient poorly.", "At Tl2, a coarser mesh of k-points may change the gradient by up to a quarter, or by 0.04 × 10²¹ V/m² where it is small.", "We haven't compared a gradient at Tl2 with measurement, so the known error doesn't cover it."]}, "run_times": {"this_property": ["r²SCAN single point with electric field gradients, 2 runs (14 atoms): 11 s (432 k-points) and 21 s (1,024 k-points) on 4 vCPUs (Intel Xeon).", "r²SCAN single point (14 atoms, 432 k-points): 16 s on 4 vCPUs (Intel Xeon).", "Together these used 3.2 vCPU-minutes."]}}